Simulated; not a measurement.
{"formula": "AmMoO5", "space_group": "P2_1/c", "property": "orbital make-up of the electronic states", "method": {"name": "r²SCAN, with Löwdin's projections of the states", "program": "our DFT code", "known_error": "In our tests on 61 crystals, our DFT code and VASP agreed within 0.05 eV on a centre and 1 point on a share nine times in ten, but another choice of orbitals often changes a share by 10 to 60% of itself, and typically moves a centre by 0.1 eV, or by 0.3 for an early metal's d and 0.7 for a metal's p."}, "notes": ["Our DFT code projects the states on free atoms' orbitals, made orthogonal by Löwdin's method, and our own script averages over energy, so counts and shares are approximate.", "A shell's centre is the mean energy of the middle 80% of its filled states, over all its element's atoms, and its marks are the means around their 10% and 90% points. Its count includes its share of the bonds, so a formally empty shell has one too.", "What a shell has below the lowest energy that is counted, as in the 2s bands of N, O and F, is left out, so its count can be short.", "Energies are from the valence-band top, and states are counted down to −12 eV. A shell may have gaps between its marks, so its centre is a mean and needn't be a level. Weight in a distant band can pull a mark far out, and the centre too.", "In reality the 5f states of Am are much changed by spin–orbit coupling and by correlation, which are left out, so their figures are only a rough guide.", "The shares of the highest filled and the lowest empty state are means over any states that are degenerate with them. Those within 0.3 eV can differ, since a flatter band nearby can outweigh that state.", "The rest of the states lies in shells that aren't named, such as most elements' outer s, or in no orbital, as between the atoms. Most metals' empty p shells aren't projected on, so their neighbours' counts and shares take in part of that weight.", "The d shell of Am is wide enough to take in part of the neighbours' states, so its weight in the filled states can be too high.", "The remaining notes are on the crystal's structure and ground state.", "Rough estimates, from structures that learned potentials relaxed, put some other structures of this formula higher, and DFT didn't calculate them.", "Nearly all the compounds of Am from which the hull is built are copies of like elements' compounds, so a missing competing phase is likelier than usual.", "A partly filled 5f shell has several states in r²SCAN, and a calculation can end in one that is up to 0.1 eV per atom above the lowest, with another gap and another ranking of the magnetic orders. In our tests against measurement, r²SCAN bound trivalent americium too weakly, by about 0.8 eV for each Am atom, and tetravalent by 0.4. So it can make americium divalent where it really isn't.", "r²SCAN puts the filled 5f levels of americium too high and the empty ones too low, so the real gap may be much wider than r²SCAN's, as it was by 1.5 to 2 eV in our tests of three dioxides.", "The ground state's two gaps alone don't show whether spin–orbit coupling has inverted the bands.", "With spin–orbit coupling a gap in r²SCAN is usually too narrow, unless the bands are inverted, so it needn't be nearer the real one than the gap without.", "r²SCAN can choose the wrong magnetic order, or give one to a crystal that really has none."], "caution": "The crystal's structure or ground state is in some doubt; see the notes after the results.", "structure": {"cell": {"a": 5.235, "b": 12.481, "c": 6.576, "beta": 112.29}, "sites": [["Am", "4e", 0.1235, 0.0581, 0.3121], ["Mo", "4e", 0.4046, 0.1407, 0.8609], ["O", "4e", 0.0022, 0.5932, 0.928], ["O", "4e", 0.2106, 0.06, 0.9839], ["O", "4e", 0.2812, 0.6548, 0.417], ["O", "4e", 0.2905, 0.2267, 0.2902], ["O", "4e", 0.4889, 0.5737, 0.8396]], "relaxed_in": "r²SCAN", "starting_structure": "a guess, made by putting other elements into another crystal's structure, with its cell estimated from like compounds, by learned potentials and a fit to DFT's volumes"}, "values": {"filled_shells": {"Am 6d": {"electrons_per_atom": 1.2, "centre_eV": -3.91, "lower_mark_eV": -5.5, "upper_mark_eV": -1.9}, "Am 5f": {"electrons_per_atom": 5.9, "centre_eV": -1.1, "lower_mark_eV": -2.9, "upper_mark_eV": -0.2}, "Mo 4d": {"electrons_per_atom": 3.4, "centre_eV": -4.9, "lower_mark_eV": -5.6, "upper_mark_eV": -3.3}, "O 2p": {"electrons_per_atom": 4.7, "centre_eV": -3.01, "lower_mark_eV": -5.2, "upper_mark_eV": -1.3}}, "shares_within_0.3_eV_of_the_valence_band_top_percent": {"Am 5f": 75, "O 2p": 21, "Mo 4d": 1, "Am 6d": 1, "the rest": 2}, "shares_within_0.3_eV_of_the_conduction_band_bottom_percent": {"Am 5f": 79, "O 2p": 15, "Mo 4d": 1, "Am 6d": 1, "the rest": 3}, "shares_of_the_highest_filled_state_percent": {"Am 5f": 73, "O 2p": 24, "Am 6d": 1, "the rest": 2}, "shares_of_the_lowest_empty_state_percent": {"Am 5f": 85, "O 2p": 9, "Mo 4d": 2, "Am 6d": 1, "the rest": 3}, "other_spins_edge_below_the_valence_band_top_eV": 0.95, "other_spins_edge_above_the_conduction_band_bottom_eV": 2.02, "top_and_bottom_have_opposite_spins": false}, "ground_state": {"method": "r²SCAN", "program": "our DFT code", "energy_above_hull_meV_per_atom": 43, "magnetic_order": "ferromagnetic"}, "notes_on_the_results": {"notes": ["The remaining notes are on the crystal's structure and ground state.", "The ground state's moments on americium are the spins alone, without the orbital moments that spin–orbit coupling brings. The real moments on americium, and their order, may be quite different, or they may vanish."]}, "run_times": {"this_property": ["Our DFT code, r²SCAN single point with density of states (28 atoms, 90 k-points, 540-point k-mesh for the density of states, spin-polarised): 4.5 min on 16 vCPUs (Intel Xeon)."]}}